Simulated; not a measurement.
{"formula": "PbGa2NpCl8", "space_group": "P2/m", "property": "orbital make-up of the electronic states", "method": {"name": "r²SCAN+rVV10, with Löwdin's projections of the states", "program": "our DFT code", "known_error": "In our tests on 61 crystals, our DFT code and VASP agreed within 0.05 eV on a centre and 1 point on a share nine times in ten, but another choice of orbitals often changes a share by 10 to 60% of itself, and typically moves a centre by 0.1 eV, or by 0.3 for an early metal's d and 0.7 for a metal's p."}, "notes": ["Our DFT code projects the states on free atoms' orbitals, made orthogonal by Löwdin's method, and our own script averages over energy, so counts and shares are approximate.", "A shell's centre is the mean energy of the middle 80% of its filled states, over all its element's atoms, and its marks are the means around their 10% and 90% points. Its count includes its share of the bonds, so a formally empty shell has one too.", "Energies are from the valence-band top, and states are counted down to −12 eV, or −17 for Pb 6s, Pb 6p, Ga 4s, Ga 4p, Np 6d and Cl 3p. A shell may have gaps between its marks, so its centre is a mean and needn't be a level. Weight in a distant band can pull a mark far out, and the centre too.", "In reality the 5f states of Np are much changed by spin–orbit coupling and by correlation, which are left out, so their figures are only a rough guide.", "The shares of the highest filled and the lowest empty state are means over any states that are degenerate with them. Those within 0.3 eV can differ, since a flatter band nearby can outweigh that state.", "The rest of the states lies in shells that aren't named, such as most elements' outer s, or in no orbital, as between the atoms. Most metals' empty p shells aren't projected on, so their neighbours' counts and shares take in part of that weight.", "The d shell of Np is wide enough to take in part of the neighbours' states, so its weight in the filled states can be too high.", "These states are calculated without spin–orbit coupling, which would split Pb 6p.", "The remaining notes are on the crystal's structure and ground state.", "A partly filled 5f shell has several states in r²SCAN, and a calculation can end in one that is up to 0.1 eV per atom above the lowest, with another gap and another ranking of the magnetic orders.", "The ground state's moments on neptunium are the spins alone, without the orbital moments that spin–orbit coupling brings. The real moments on neptunium, and their order, may be quite different, or they may vanish.", "r²SCAN puts the filled 5f levels of neptunium too high and the empty ones too low, so the real gap may be much wider than r²SCAN's, as it was by 1.5 to 2 eV in our tests of three dioxides.", "With spin–orbit coupling a gap in r²SCAN+rVV10 is usually too narrow, so it needn't be nearer the real one than the gap without.", "r²SCAN+rVV10 can choose the wrong magnetic order, or give one to a crystal that really has none."], "caution": "The crystal's structure or ground state is in some doubt; see the notes after the results.", "structure": {"cell": {"a": 6.805, "b": 8.487, "c": 6.37, "beta": 93.83}, "sites": [["Pb", "1a", 0, 0, 0], ["Ga", "2l", 0.5, 0.2371, 0.5], ["Np", "1b", 0, 0.5, 0], ["Cl", "2m", 0.2495, 0, 0.378], ["Cl", "2n", 0.2044, 0.5, 0.3504], ["Cl", "4o", 0.2304, 0.2712, 0.8736]], "relaxed_in": "r²SCAN+rVV10", "starting_structure": "a calculated one from the Alexandria database"}, "values": {"filled_shells": {"Pb 6s": {"electrons_per_atom": 2.0, "centre_eV": -6.87, "lower_mark_eV": -8.2, "upper_mark_eV": -1.6}, "Pb 6p": {"electrons_per_atom": 1.2, "centre_eV": null, "lower_mark_eV": null, "upper_mark_eV": -2.3}, "Ga 4s": {"electrons_per_atom": 1.9, "centre_eV": -2.53, "lower_mark_eV": -5.0, "upper_mark_eV": -0.1}, "Ga 4p": {"electrons_per_atom": 0.8, "centre_eV": null, "lower_mark_eV": null, "upper_mark_eV": -1.6}, "Np 6d": {"electrons_per_atom": 2.1, "centre_eV": null, "lower_mark_eV": null, "upper_mark_eV": -2.4}, "Np 5f": {"electrons_per_atom": 3.9, "centre_eV": -1.25, "lower_mark_eV": -2.9, "upper_mark_eV": -0.6}, "Cl 3p": {"electrons_per_atom": 5.3, "centre_eV": -2.84, "lower_mark_eV": -4.2, "upper_mark_eV": -1.6}}, "shares_within_0.3_eV_of_the_valence_band_top_percent": {"Cl 3p": 45, "Ga 4s": 42, "Np 5f": 7, "Ga 4p": 3, "Np 6d": 1, "Pb 6p": 1, "Pb 6s": 1, "the rest": 2}, "shares_within_0.3_eV_of_the_conduction_band_bottom_percent": {"Np 5f": 87, "Cl 3p": 11, "Ga 4s": 1, "the rest": 1}, "shares_of_the_highest_filled_state_percent": {"Cl 3p": 49, "Ga 4s": 46, "Ga 4p": 2, "Np 6d": 2, "the rest": 1}, "shares_of_the_lowest_empty_state_percent": {"Np 5f": 86, "Cl 3p": 12, "the rest": 2}}, "ground_state": {"method": "r²SCAN+rVV10", "program": "our DFT code", "energy_above_hull_meV_per_atom": 188, "magnetic_order": "antiferromagnetic", "kind_of_order_is_decided_in_this_method": false}, "notes_on_the_results": {"notes": ["Part of Pb 6p lies far down, among the s bands, which pull its lower mark down to −14.9 eV, and can pull its centre too, which comes out at −5.00 eV, so neither is given as a value.", "Part of Ga 4p lies far down, among the s bands, which pull its lower mark down to −14.8 eV, and can pull its centre too, which comes out at −5.16 eV, so neither is given as a value.", "Part of Np 6d lies far down, among the s bands, which pull its lower mark down to −15.2 eV, and can pull its centre too, which comes out at −5.73 eV, so neither is given as a value.", "The remaining notes are on the crystal's structure and ground state.", "The crystal's relaxation moved far from the starting structure.", "The magnetic order is undecided, since the lowest states are too close to rank with confidence.", "The gap depends on the order: in r²SCAN+rVV10 and on the same k-points, another state, with a net moment of 3.0 μB per formula unit, has a gap that is 0.09 eV narrower."]}, "run_times": {"this_property": ["Our DFT code, r²SCAN+rVV10 single point with density of states (24 atoms, 4×4×4 k-mesh, 7×7×7 k-mesh for the density of states, spin-polarised): 10 min on 16 vCPUs (Intel Xeon)."]}}